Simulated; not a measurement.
{"formula": "Sr2PtH6", "space_group": "Cmce", "property": "lattice thermal conductivity", "of": {"temperature_K": 300}, "method": {"name": "the phonons' Boltzmann equation with three-phonon, four-phonon and isotope scattering, and wave-like tunnelling between branches, on forces from r²SCAN", "program": "The DFT code, and phono3py 4.13, with our own scripts for the force constants, the four-phonon rates and the isotopes' scattering", "known_error": "In our test of r²SCAN near 300 K on 44 crystals that are bonded in three dimensions, it lay typically 13% above single crystals' measured values and 50% above polycrystals', and one in ten was off by a factor of 2. None of those was a metal or a magnet, or held hydrogen. Our first tests had four-phonon rates from the quartic constants alone. With this record's method, on r²SCAN's or r²SCAN+rVV10's forces from the DFT code, 68 crystals' conductivities near 300 K lay a median of 12% above their measured values, and missed them by a factor of 1.3 on average. Most of those have no molecular ion."}, "notes": ["The crystal is taken as perfectly ordered, and any mixing of its elements on one kind of site, as in a solid solution, would usually lower the conductivity, and greatly if their masses differ widely.", "The conductivity is a mean over directions, for the perfect lattice as it is at 0 K, whether or not that survives to this temperature.", "The force constants were fitted to the forces in 78 randomly displaced supercells, with Born charges found by perturbation theory with r²SCAN.", "The strongest bonds set the cubic forces' share, which says little of a loosely held atom.", "The carriers' medians are weighted by the heat that each mode carries, and that of the free path needn't be the product of the other two. These medians follow whichever modes still carry the heat, so more scattering can raise them.", "Branches are counted from the lowest at each wavevector.", "The phonons' mesh has 486 wavevectors, and a listed mode's share of the heat is that of all its equivalent wavevectors together. The modes nearest Γ also stand for the longer waves that the mesh misses, so their shares, and those of the lowest frequencies, depend on the mesh. The four-phonon rates are sampled at random, so the lifetime and share of a mode that is scattered mostly that way can be far off.", "Tunnelling between branches is in the conductivity, and is left out of the shares of the heat and of the medians.", "Hydrogen's zero-point motion is large, and its effect on the force constants is left out. In our test, r²SCAN gave LiH 1.5 times its measured conductivity, and NaH 3 times a pressed pellet's.", "Wavevectors q are in the reciprocal axes of the conventional cell.", "The values leave out spin–orbit coupling.", "The remaining notes are on the crystal's structure and ground state.", "The gap in r²SCAN is typically 20 to 30% too narrow, by our tests."], "structure": {"cell": {"a": 13.767, "b": 5.621, "c": 5.621}, "sites": [["Sr", "8d", 0.3544, 0, 0], ["Pt", "4a", 0, 0, 0], ["H", "8d", 0.1199, 0, 0], ["H", "8e", 0.25, 0.2494, 0.25], ["H", "8f", 0, 0.2119, 0.7878]], "relaxed_in": "r²SCAN", "starting_structure": "a calculated one from the Materials Project"}, "values": {"conductivity_W_per_m_K": 2.4, "conductivity_by_axis_W_per_m_K": {"a": 2.4, "b": 2.4, "c": 2.5}, "isotopically_pure_conductivity_W_per_m_K": 2.5, "conductivity_in_100_nm_grains_W_per_m_K": 1.9, "conductivity_by_axis_within_one_100_nm_grain_W_per_m_K": {"a": 1.5, "b": 2.0, "c": 2.1}, "frequency_below_which_heat_is_carried_in_100_nm_grains_cm-1": {"50%": 81, "90%": 148}, "percent_of_heat_by_the_lowest_three_branches_in_100_nm_grains": 41, "lattice_thermal_diffusivity_mm2_per_s": 1.4, "isochoric_heat_capacity_MJ_per_m3_K": 1.76, "heat_carriers": {"median_free_path_nm": 9.1, "median_speed_km_per_s": 1.9, "median_lifetime_ps": 6.1, "percent_of_heat_capacity_that_carries_half_the_heat": 2.0}, "frequency_below_which_heat_is_carried_cm-1": {"50%": 45, "90%": 138}, "percent_of_heat_by_frequency_cm-1": {"0 to 20": 9, "20 to 40": 37, "40 to 60": 9, "60 to 80": 6, "80 to 100": 12, "100 to 120": 10, "120 to 140": 7, "140 to 160": 4, "160 to 180": 0, "over 180": 5}, "percent_of_heat_by_branch": {"1": 18, "2": 17, "3": 20, "4": 1, "5": 2, "6": 2, "7 to 54": 41}, "modes_that_carry_the_most_heat": [{"branch": 3, "at": "q = (1/3, 0, 0)", "equivalent_wavevectors": 2, "frequency_cm-1": 30, "speed_km_per_s": 3.5, "lifetime_ps": 97, "percent_of_heat": 9.4}, {"branch": 2, "at": "q = (0, 0, 1/9)", "equivalent_wavevectors": 2, "frequency_cm-1": 16, "speed_km_per_s": 2.3, "lifetime_ps": 95, "percent_of_heat": 3.1}, {"branch": 1, "at": "q = (0, 1/9, 0)", "equivalent_wavevectors": 2, "frequency_cm-1": 15, "speed_km_per_s": 2.2, "lifetime_ps": 100, "percent_of_heat": 2.9}, {"branch": 1, "at": "q = (1/3, 0, 1/9)", "equivalent_wavevectors": 4, "frequency_cm-1": 22, "speed_km_per_s": 2.0, "lifetime_ps": 45, "percent_of_heat": 2.2}, {"branch": 1, "at": "q = (1/3, 1/9, 0)", "equivalent_wavevectors": 4, "frequency_cm-1": 22, "speed_km_per_s": 2.0, "lifetime_ps": 45, "percent_of_heat": 2.2}, {"branch": 2, "at": "q = (1/3, 1/9, 1/9)", "equivalent_wavevectors": 8, "frequency_cm-1": 27, "speed_km_per_s": 2.0, "lifetime_ps": 24, "percent_of_heat": 1.9}, {"branch": 3, "at": "q = (0, 1/9, 0)", "equivalent_wavevectors": 2, "frequency_cm-1": 24, "speed_km_per_s": 3.4, "lifetime_ps": 27, "percent_of_heat": 1.9}, {"branch": 3, "at": "q = (0, 0, 1/9)", "equivalent_wavevectors": 2, "frequency_cm-1": 24, "speed_km_per_s": 3.4, "lifetime_ps": 26, "percent_of_heat": 1.8}], "heat_capacity_weighted_anharmonic_linewidth_percent_of_frequency": 2.9, "cubic_forces_at_classical_thermal_displacements_percent_of_harmonic": 22, "four_phonon_percent_of_heat_carrying_phonons_scattering": 16, "tunnelling_percent_of_conductivity": 9}, "ground_state": {"method": "r²SCAN", "program": "dft", "energy_above_hull_meV_per_atom": 0, "magnetic_order": "none"}, "notes_on_the_results": {"notes": ["The isotopes' scattering is by Tamura's formula, with each atom's density of modes from our own sum over 18,518 wavevectors, in place of phono3py's widths.", "The four-phonon rates are our own sum of the golden rule. Beside the quartic constants, their amplitude has the cubic ones in second order, which cancel much of the quartic term where stiff bonds swing.", "Resonances, which the three-phonon rates already count, are subtracted from the four-phonon ones, and a rate that then falls below zero is set to zero.", "The conductivity along a may not be converged, since the mesh of phonons has no more wavevectors along a than the coarser one that checks it.", "The conductivity would be 21% higher without four-phonon scattering, and 1% lower in the relaxation-time approximation.", "Our own correction for the longest sound waves, which phono3py's mesh samples poorly, gives 14% of the conductivity.", "The grains' walls are taken to scatter every phonon. The conductivity in grains includes 0.21 W/(m K) of tunnelling, which was calculated again with the walls' scattering added to the modes' widths. The values by axis within one grain include tunnelling.", "Tunnelling isn't calculated again for the mean values without four-phonon scattering and with one isotope of each element, but is held at 0.21 W/(m K).", "By the fitted force constants, the lowest optical mode at Γ is 56 cm⁻¹, moving the atoms mostly along b, with 97% of its kinetic energy on Pt; and the lowest mode of the waves that double the cell, at q = (0, 0, 1/2), is 48 cm⁻¹, moving the atoms mostly along b, with 88% of its kinetic energy on Pt and 11% on Sr. A mode can be low because its atoms are heavy, so these shares needn't show which atom is held most loosely.", "A separate calculation of its harmonic spectrum, by frozen waves, found no imaginary mode at its own wavevectors."]}, "run_times": {"this_property": ["Drawing of randomly displaced supercells: 2 s on 4 vCPUs (AMD EPYC).", "r²SCAN single point, 82 runs: from 11 s (72 atoms, 12 k-points) to 54 s (90 atoms, 24 k-points) on 16 vCPUs, summing to 36 min.", "r²SCAN DFPT permittivity and Born charges with their ground state (18 atoms, 72 k-points, 576-point k-mesh for the density and further k-points of its own for the field's response): 6.1 min on 16 vCPUs (Intel Xeon).", "phono3py and our own script, phonon Boltzmann transport with three-phonon scattering and randomly sampled four-phonon processes, after a fit of force constants to given forces (18 atoms, 486 three-phonon q-points): 28 min on 16 vCPUs (AMD EPYC).", "Together these used 19 vCPU-hours."]}}